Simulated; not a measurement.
{"formula": "Pd6Ag2B", "space_group": "Fm-3m", "property": "relaxed structure and formation energy", "method": {"name": "r²SCAN", "program": "dft", "known_error": "On alloys and other crystals with few anions or none in our tests, it missed measured formation enthalpies by 0.05 eV per atom and volumes by 1.5% on average. Its competing phases and elements may have used any of our builds. Put on one zero, their energies agreed within 0.13 meV per atom in nine of ten, but about one magnetic run in fifty ended in another state."}, "notes": ["A learned potential took the relaxation's first steps, and DFT finished it. No distortion of lower symmetry was looked for, except any that an order of spins or orbitals brings, so the crystal may be unstable against one.", "The hull is built from a list of measured and predicted phases of these elements, in the same method. Most of those were relaxed by a learned potential and then loosely by DFT, which in a few left the potential's cell as it was.", "In our tests the cohesive energies of 22 transition metals missed by 0.4 eV per atom on average, and a compound carries its elements' errors in proportion.", "The states at the Fermi level are averaged over about 0.1 eV.", "The formation energy is relative to fcc Pd (ferromagnetic in r²SCAN, unlike the real metal; the moments lower that metal by about 10 meV per Pd atom), fcc Ag and α-rhombohedral B.", "Our list of phases has no other structure of this formula, so none was compared."], "structure": {"cell": {"a": 8.096}, "sites": [["Pd", "24e", 0.2551, 0, 0], ["Ag", "8c", 0.25, 0.25, 0.25], ["B", "4a", 0, 0, 0]], "relaxed_in": "r²SCAN", "before_relaxation": {"source": "a calculated one from the Alexandria database", "space_group": "I4/mmm", "cell": {"a": 5.8, "c": 8.116}, "sites": [["Pd", "4e", 0, 0, 0.2562], ["Pd", "8h", 0.2545, 0.2545, 0], ["Ag", "4d", 0, 0.5, 0.25], ["B", "2a", 0, 0, 0]]}}, "values": {"formation_energy_eV_per_atom": -0.199, "energy_above_hull_meV_per_atom": 0, "cohesive_energy_eV_per_atom": 4.26, "band_gap_eV": 0.0, "states_at_fermi_level_per_eV_per_atom": 0.3, "unenhanced_sommerfeld_coefficient_mJ_per_K2_per_mol_of_atoms": 0.7, "density_g_per_cm3": 10.83, "volume_Å3_per_atom": 14.74, "magnetic_order": "none", "dimensions_of_bonding": 3, "is_polar": false, "nearest_neighbours_Å": {"Pd–B": 2.07, "Pd–Ag": 2.86}, "neighbours": {"Pd": "1 B at 2.07 Å, 8 Pd (4 at 2.80 and 4 at 2.92 Å) and 4 Ag at 2.86 Å", "Ag": "12 Pd at 2.86 Å [cuboctahedron]", "B": "6 Pd at 2.07 Å [BPd₆ octahedron]"}, "lowest_mixture_of_other_formulas": [{"formula": "Pd5B", "space_group": "P2_1/c", "share_of_atoms": 0.667, "formation_energy_eV_per_atom": -0.226, "structure_is_from": "the Materials Project"}, {"formula": "PdAg3", "space_group": "P4/mmm", "share_of_atoms": 0.191, "formation_energy_eV_per_atom": -0.075, "structure_is_by_analogy": true}, {"formula": "Pd4Ag5", "space_group": "C2/m", "share_of_atoms": 0.143, "formation_energy_eV_per_atom": -0.076, "structure_is_from": "Alexandria"}], "energy_above_that_mixture_meV_per_atom": -23}, "notes_on_the_results": {"notes": ["The crystal's relaxation began in space group I4/mmm with 9 atoms in the primitive cell, and ended within 0.03 Å of the higher symmetry of space group Fm-3m.", "The relaxed crystal is itself among the listed phases, one from Alexandria.", "No lower state came from starting with parallel spins."]}, "run_times": {"relaxation_and_ground_state": ["The learned potential PET-MAD, first guess at the structure, which DFT may not use (9 atoms): 15 s on 4 vCPUs (AMD EPYC).", "r²SCAN single point, 5 runs (9 atoms): from 5 s (6×6×6 k-mesh, light settings) to 19 s (6×6×6 k-mesh, spin-polarised, light settings) on 4 vCPUs, summing to 54 s.", "r²SCAN relaxation (9 atoms, 7×7×7 k-mesh, 7 steps): 24 s on 4 vCPUs (AMD EPYC).", "r²SCAN single point with band energies (9 atoms, 7×7×7 k-mesh, bands at 72 k-points): 12 s on 4 vCPUs (AMD EPYC).", "Together these used 7.0 vCPU-minutes."]}}